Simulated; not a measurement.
{"formula": "Al2SnO5", "space_group": "Cmcm", "property": "orbital make-up of the electronic states", "method": {"name": "r²SCAN, with Löwdin's projections of the states", "program": "our DFT code", "known_error": "In our tests on 61 crystals, our DFT code and VASP agreed within 0.05 eV on a centre and 1 point on a share nine times in ten, but another choice of orbitals often changes a share by 10 to 60% of itself, and typically moves a centre by 0.1 eV, or by 0.3 for an early metal's d and 0.7 for a metal's p."}, "notes": ["Our DFT code projects the states on free atoms' orbitals, made orthogonal by Löwdin's method, and our own script averages over energy, so counts and shares are approximate.", "A shell's centre is the mean energy of the middle 80% of its filled states, over all its element's atoms, and its marks are the means around their 10% and 90% points. Its count includes its share of the bonds, so a formally empty shell has one too.", "What a shell has below the lowest energy that is counted, as in the 2s bands of N, O and F, is left out, so its count can be short.", "Energies are from the valence-band top, and states are counted down to −12 eV, or −17 for Sn 5s. A shell may have gaps between its marks, so its centre is a mean and needn't be a level. Weight in a distant band can pull a mark far out, and the centre too.", "The shares of the highest filled and the lowest empty state are means over any states that are degenerate with them. Those within 0.3 eV can differ, since a flatter band nearby can outweigh that state.", "These states are calculated without spin–orbit coupling, which would split Sn 5p.", "The remaining notes are on the crystal's structure and ground state.", "The gap in r²SCAN is typically 20 to 30% too narrow, by our tests."], "caution": "Some of these results are doubtful; see the notes after them.", "values": {"filled_shells": {"Al 3p": {"electrons_per_atom": 0.7, "centre_eV": -3.26, "lower_mark_eV": -5.1, "upper_mark_eV": -1.3}, "Sn 5s": {"electrons_per_atom": 0.6, "centre_eV": -6.36, "lower_mark_eV": -7.3, "upper_mark_eV": -3.3}, "Sn 5p": {"electrons_per_atom": 0.9, "centre_eV": -3.73, "lower_mark_eV": -5.3, "upper_mark_eV": -1.4}, "O 2p": {"electrons_per_atom": 5.1, "centre_eV": -2.23, "lower_mark_eV": -5.3, "upper_mark_eV": -0.3}}, "shares_within_0.3_eV_of_the_valence_band_top_percent": {"O 2p": 97, "Al 3p": 1, "the rest": 2}, "shares_within_0.3_eV_of_the_conduction_band_bottom_percent": {"Sn 5s": 38, "O 2p": 17, "Al 3p": 3, "Sn 5p": 1, "the rest": 41}, "shares_of_the_highest_filled_state_percent": {"O 2p": 98, "the rest": 2}, "shares_of_the_lowest_empty_state_percent": {"Sn 5s": 39, "O 2p": 14, "Al 3p": 1, "the rest": 46}}, "structure": {"cell": {"a": 3.637, "b": 9.571, "c": 10.057}, "sites": [["Al", "8f", 0, 0.1361, 0.0528], ["Sn", "4c", 0, 0.8133, 0.25], ["O", "4c", 0, 0.2226, 0.25], ["O", "8f", 0, 0.0435, 0.6097], ["O", "8f", 0, 0.3102, 0.5659]], "relaxed_in": "r²SCAN", "starting_structure": "a calculated one from the Alexandria database"}, "ground_state": {"method": "r²SCAN", "program": "our DFT code", "energy_above_hull_meV_per_atom": 98, "magnetic_order": "none"}, "notes_on_the_results": {"notes": ["The rest of the states lies in shells that aren't named, such as most elements' outer s, or in no orbital, as between the atoms. At the conduction-band bottom it is so large that the named shells are a poor description."]}, "run_times": {"this_property": ["Our DFT code, r²SCAN single point with density of states (16 atoms, 192 k-points, 1,536-point k-mesh for the density of states): 19 s on 16 vCPUs (AMD EPYC)."]}}